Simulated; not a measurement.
{"formula": "Ba2SrAu2", "space_group": "P4/mbm", "property": "electric field gradients and quadrupole couplings", "method": {"name": "r²SCAN", "program": "dft", "known_error": "These runs use's own PAW data, which differ from the ground state's."}, "notes": ["The gradients are for atoms at rest. Vzz is the tensor's principal value of largest size. A coupling is the size of eQVzz/h, for the isotope's tabulated quadrupole moment Q (Stone, IAEA, INDC(NDS)-0833, 2021).", "Spin–orbit coupling is left out, which can move the gradients at and beside Au. In our tests it moved some heavy elements' by next to nothing, and Bi's in Bi₂Se₃ by over half."], "caution": "Some of these results are doubtful; see the notes after them.", "structure": {"cell": {"a": 8.8, "c": 4.646}, "sites": [["Ba", "4g", 0.1555, 0.6555, 0], ["Sr", "2b", 0, 0, 0.5], ["Au", "4h", 0.3555, 0.8555, 0.5]], "relaxed_in": "r²SCAN", "starting_structure": "a calculated one from the Open Quantum Materials Database"}, "values": {"sites": {"Ba": {"Vzz_1e21_V_per_m2": -4.64, "asymmetry": 0.35, "isotope": "137Ba", "quadrupole_coupling_size_MHz": 26.5, "highest_NQR_line_MHz": 13.5}, "Sr": {"Vzz_1e21_V_per_m2": 2.11, "asymmetry": 0.0, "isotope": "87Sr", "quadrupole_coupling_size_MHz": 15.6, "highest_NQR_line_MHz": 2.6}, "Au": {"Vzz_1e21_V_per_m2": -2.26, "asymmetry": 0.88, "Vzz_axis": "at right angles to c", "isotope": "197Au", "quadrupole_coupling_size_MHz": 29.9, "highest_NQR_line_MHz": 16.8}}}, "ground_state": {"method": "r²SCAN", "program": "dft", "energy_above_hull_meV_per_atom": 16, "magnetic_order": "none"}, "notes_on_the_results": {"notes": ["At Au, a coarser mesh of k-points changes the gradient by 8%.", "By Löwdin's projections in the DFT code, Au's d orbitals hold 9.72 electrons, and dxy + dx²−y² − (dxz + dyz)/2 − dz² is +0.01, with z along the axis of Vzz. These counts move charge from anions to cations, so they compare only between sites with like neighbours, and to about 0.03 electron. A positive imbalance makes Vzz more positive, but uneven p orbitals, which aren't counted, often outweigh it.", "The gradient at Au is less sure than the known error says. Those of linear gold(I) were 11 to 38% too small, and those of square-planar gold(III) up to 1.9 mm/s off, most of all where the measured one is near zero.", "At Ba and Sr, a coarser mesh of k-points may change the gradient by up to a quarter, or by 0.04 × 10²¹ V/m² where it is small.", "Where the asymmetry is near 1, Vzz's sign and axis say little."]}, "run_times": {"this_property": ["r²SCAN single point with electric field gradients (10 atoms, 1,078 k-points): 79 s on 4 vCPUs (Intel Xeon).", "r²SCAN single point with electric field gradients on a coarser k-mesh as a check (10 atoms, 504 k-points): 29 s on 4 vCPUs (Intel Xeon).", "r²SCAN single point (10 atoms, 252 k-points): 40 s on 4 vCPUs (AMD EPYC).", "Together these used 9.9 vCPU-minutes."]}}